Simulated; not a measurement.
{"reaction": "Hf(NEtMe)(OMe)3 → Hf(NEtMe)(OMe)2 + OMe", "what": "Loss of OMe from (ethylmethylamido)trimethoxohafnium as a radical, in the gas", "ligands": {"NEtMe": "ethylmethylamido", "OMe": "methoxo"}, "about": "Each species is calculated as one uncharged molecule in vacuum, in its lowest form found, whatever its form in a real solid, liquid or vapour. Molecules are chosen to fill series, and some have never been made.", "series": ["Loss of OMe from M(NEtMe)(OMe)3 as a radical, in the gas", "Loss of X from Hf(NEtMe)X3 as a radical, in the gas", "Loss of OMe from Hf(OMe)3Z as a radical, in the gas"], "method": {"program": "The DFT code, in Gaussian basis sets, with all electrons and scalar relativity (X2C).", "structures": "Shapes, conformers and spins were searched with the learned potential OrbMol-v2. The lowest few of each spin were then relaxed in PBE0-D3(BJ), which also gave the harmonic vibrations. That used x2c-TZVPPall on C and H, and the energies' basis on other atoms.", "energies": "Single points on those structures, each with a search for lower electronic states, in x2c-TZVPPall (quadruple zeta from K on) with added diffuse functions, and with no counterpoise correction. Open shells are unrestricted, and so is a singlet where that lowers it. Each species has the spin that is lowest in ωB97M-V, which is the main method. ωB97M(2) is a double hybrid. Its second-order term can fail badly for a partly filled d shell, above all in the first row.", "CCSD(T)": "On restricted Hartree–Fock orbitals, in x2c-TZVPPall, plus MP2's change on going to x2c-QZVPPall with added diffuse functions. Hf to Hg instead have cc-pwCVTZ-PP and cc-pwCVQZ-PP, with core potentials. The valence is correlated, with any shells just under it, and the rest is frozen. It isn't extrapolated to a complete basis.", "thermal_terms": "An ideal gas at 1 bar, of rigid rotors with PBE0-D3(BJ)'s unscaled harmonic vibrations. The entropy of modes under about 100 cm⁻¹ is damped by Grimme's formula. Only one conformer counts, so entropies and free energies of floppy molecules are rough. All the methods share these terms, and the spin–orbit shift.", "charges_and_bond_orders": "Intrinsic charges and spin populations come from the DFT code's own form of intrinsic atomic orbitals, and bond orders are Wiberg–Mayer indices in similar orbitals.", "spin_orbit_coupling": "Its shift is that of self-consistent two-component PBE0, in a triple-zeta basis with spin–orbit core potentials on heavy atoms. A light degenerate radical has its first-order lowering instead, and a free F, Cl or Br atom has its hydride's shift plus that lowering (an atom's from the DFT code's built-in PBE atom)."}, "check_against_measurements": "This reaction counts as unchecked, as the check had too few cases like it. On 30 measured transition metals' bond enthalpies (nearly all to F, Cl or methyl, and none of them to Zr or Hf), ωB97M-V is off by a mean of 18 kJ/mol (4.8%), and passes the marks that were set beforehand.", "check_of_the_search": "Of 139 random reactions that were searched again, with 2.5 times the effort and other random starts, 0 of 263 species and 2 of 32 saddles came out over 4 kJ/mol lower. The largest fall in a barrier was 41 kJ/mol (13%). The reaction enthalpies moved by a mean of 0.1 kJ/mol (0.04%). That leaves out 1 whose repeat hadn't ended.", "products_less_reactants": {"enthalpy_at_298_K_kJ_per_mol": {"ωB97M-V": 484.6, "PBE0-D3(BJ)": 463.1, "r²SCAN-D4": 459.2, "ωB97M(2)": 486.8, "CCSD(T)": 496.7}, "agreement": "The 5 values agree on its sign. They span 38 kJ/mol, or 8% of ωB97M-V's.", "its_parts_kJ_per_mol": {"ωB97M-V electronic energy": 497.8, "spin–orbit shift": -0.8, "PBE0-D3(BJ) zero-point energy": -12.7, "heating to 298 K": 0.2}, "PBE0-D3(BJ)_entropy_at_298_K_J_per_mol_K": 164, "ωB97M-V_Gibbs_energy_at_1_bar_kJ_per_mol": {"298 K": 436, "500 K": 399, "700 K": 362}, "D3(BJ)_dispersion's_part_of_PBE0's_value_kJ_per_mol": 9.7}, "the_broken_bond_in_PBE0-D3(BJ)": {"ligand": "OMe", "distances_Å": {"Hf–O": 1.92}, "bond_order": 0.95, "relaxed_force_constant_N_per_m": 386, "ligand's_intrinsic_charge_e": -0.39, "ligand's_Bader_charge_e": -0.68, "electronic_energy_to_part_the_unrelaxed_fragments_kJ_per_mol": 507, "their_relaxation_afterwards_kJ_per_mol": {"the rest": -27, "the ligand": -4}}, "ceilings_on_the_rate": {"method": "A rough ceiling, as no path was searched: the equilibrium constant, times the rate at which the two products would rejoin if every collision of hard spheres 5 Å across did so, and at most kT/h. A barrier to rejoining, a change of spin or the need to line up makes the real rate lower, perhaps by powers of ten. It's the forward rate alone, in the high-pressure limit, so a small molecule at a reactor's pressure can be far slower, and a surface far faster. The rates aren't checked against measurements, and an error of 10 kJ/mol changes one 8-fold at 300 °C. The methods share their entropies, whose error can be tenfold too, and isn't in the spread.", "200 °C": {"log10_of_the_rate_per_s": {"ωB97M-V": -34.7, "PBE0-D3(BJ)": -32.4, "r²SCAN-D4": -31.9, "ωB97M(2)": -35.0, "CCSD(T)": -36.1}, "spread_across_methods_in_powers_of_ten": 4.1, "in_ωB97M-V": {"set_by": "the products' parting", "ΔH_kJ_per_mol": 483, "log10_of_the_prefactor_of_exp(−ΔH/RT)_per_s": 18.6}}, "300 °C": {"log10_of_the_rate_per_s": {"ωB97M-V": -25.3, "PBE0-D3(BJ)": -23.4, "r²SCAN-D4": -23.0, "ωB97M(2)": -25.5, "CCSD(T)": -26.4}, "spread_across_methods_in_powers_of_ten": 3.4, "in_ωB97M-V": {"set_by": "the products' parting", "ΔH_kJ_per_mol": 482, "log10_of_the_prefactor_of_exp(−ΔH/RT)_per_s": 18.6}}, "400 °C": {"log10_of_the_rate_per_s": {"ωB97M-V": -18.7, "PBE0-D3(BJ)": -17.1, "r²SCAN-D4": -16.8, "ωB97M(2)": -18.9, "CCSD(T)": -19.7}, "spread_across_methods_in_powers_of_ten": 2.9, "in_ωB97M-V": {"set_by": "the products' parting", "ΔH_kJ_per_mol": 481, "log10_of_the_prefactor_of_exp(−ΔH/RT)_per_s": 18.6}}}, "species": [{"species": "Hf(NEtMe)(OMe)3", "name": "(ethylmethylamido)trimethoxohafnium", "formula": "C6H17HfNO3", "spin": "singlet", "starts_relaxed": {"by the learned potential": 40, "by DFT, until clearly higher": 3}, "in_PBE0-D3(BJ)": {"bonds_to_the_centre": [{"ligand": "NEtMe", "count": 1, "distances_Å": {"Hf–N": 2.044}, "bond_order": 0.92, "relaxed_force_constant_N_per_m": 298, "ligand's_intrinsic_charge_e": -0.37}, {"ligand": "OMe", "count": 3, "distances_Å": {"Hf–O": 1.915}, "bond_order": 1.01, "relaxed_force_constant_N_per_m": 388, "ligand's_intrinsic_charge_e": -0.37}], "angles_degrees": {"N–Hf–O": [105, 110], "O–Hf–O": [109, 111]}, "centre's_charge_e": {"intrinsic": 1.52, "Bader": 2.63}, "dipole_moment_D": 0.39, "highest_filled_level_eV": -5.86, "orbital_gap_eV": 5.61, "zero_point_energy_kJ_per_mol": 612.9, "entropy_at_298_K_J_per_mol_K": 598, "strongest_harmonic_infrared_bands_[cm⁻¹,km/mol]": [[1224, 1280], [1255, 246], [2966, 242], [2998, 322], [3060, 128]], "atoms_Å": "Hf 0.000 0.000 0.000; C -1.551 -1.679 -2.277; C -2.468 -1.562 -1.075; N -1.872 -0.820 0.011; C -2.773 -0.724 1.136; H -2.032 -2.246 -3.076; H -0.623 -2.196 -2.018; H -1.297 -0.694 -2.678; H -3.410 -1.082 -1.385; H -2.745 -2.571 -0.732; H -3.044 -1.717 1.523; H -2.318 -0.163 1.954; H -3.710 -0.217 0.864; C 0.603 1.496 2.857; O 0.192 0.818 1.720; H 0.865 2.533 2.623; H 1.479 1.015 3.306; H -0.197 1.509 3.604; C 0.130 2.134 -2.508; O 0.153 1.302 -1.403; H 0.619 3.089 -2.287; H -0.899 2.346 -2.820; H 0.653 1.675 -3.355; C 2.178 -2.414 -0.556; O 1.326 -1.362 -0.275; H 2.619 -2.816 0.362; H 2.995 -2.091 -1.210; H 1.645 -3.230 -1.059"}}, {"species": "Hf(NEtMe)(OMe)2", "name": "(ethylmethylamido)dimethoxohafnium", "formula": "C5H14HfNO2", "spin": "doublet", "⟨S²⟩_in_ωB97M-V": 0.752, "starts_relaxed": {"by the learned potential": 32, "by DFT, until clearly higher": 2}, "in_PBE0-D3(BJ)": {"bonds_to_the_centre": [{"ligand": "NEtMe", "count": 1, "distances_Å": {"Hf–N": 2.029}, "bond_order": 1.0, "relaxed_force_constant_N_per_m": 307, "ligand's_intrinsic_charge_e": -0.34}, {"ligand": "OMe", "count": 2, "distances_Å": {"Hf–O": 1.912}, "bond_order": 1.02, "relaxed_force_constant_N_per_m": 392, "ligand's_intrinsic_charge_e": -0.37}], "angles_degrees": {"N–Hf–O": [114, 120], "O–Hf–O": [126]}, "centre's_charge_e": {"intrinsic": 1.08, "Bader": 1.99}, "centre's_intrinsic_spin_population": 1.04, "dipole_moment_D": 0.29, "highest_filled_level_eV": -4.27, "orbital_gap_eV": 3.12, "zero_point_energy_kJ_per_mol": 504.7, "entropy_at_298_K_J_per_mol_K": 529, "strongest_harmonic_infrared_bands_[cm⁻¹,km/mol]": [[1220, 670], [1248, 309], [2979, 184], [3008, 234], [3075, 134]], "atoms_Å": "Hf 0.000 0.000 0.000; C 2.586 1.475 -1.558; C 1.423 2.436 -1.429; N 0.278 1.857 -0.767; C -0.806 2.813 -0.668; H 2.933 1.139 -0.578; H 2.307 0.592 -2.139; H 3.424 1.957 -2.064; H 1.752 3.332 -0.880; H 1.130 2.789 -2.430; H -1.135 3.153 -1.659; H -0.509 3.702 -0.095; H -1.673 2.374 -0.167; C -2.884 -0.688 1.423; O -1.718 -0.282 0.791; H -3.477 -1.332 0.766; H -2.661 -1.245 2.339; H -3.497 0.179 1.692; C 2.401 -2.251 -0.158; O 1.405 -1.290 -0.098; H 2.061 -3.129 -0.716; H 2.689 -2.576 0.847; H 3.292 -1.854 -0.656"}}, {"species": "OMe", "name": "methoxyl radical", "formula": "CH3O", "smiles": "C[O]", "spin": "doublet", "⟨S²⟩_in_ωB97M-V": 0.754}], "run_times": ["search over shapes, conformers and spins, with the learned potential OrbMol-v2, 3 runs (5 to 28 atoms): 16 to 277 s each on 4 vCPUs (AMD EPYC).", "PBE0-D3(BJ) relaxations and vibrations, in the DFT code (28 atoms): 556 s on 16 vCPUs (AMD EPYC).", "single points in four functionals, with PBE0's charges and bond orders, in the DFT code (28 atoms): 171 s on 16 vCPUs (AMD EPYC).", "PBE0-D3(BJ) relaxations and vibrations, in the DFT code (23 atoms): 1,080 s on 8 vCPUs (AMD EPYC).", "single points in four functionals, with PBE0's charges and bond orders, in the DFT code (23 atoms): 384 s on 8 vCPUs (AMD EPYC).", "PBE0-D3(BJ) relaxations and vibrations, in the DFT code (5 atoms): 26 s on 4 vCPUs (AMD EPYC).", "single points in four functionals, with PBE0's charges and bond orders, in the DFT code (5 atoms): 17 s on 4 vCPUs (AMD EPYC).", "PBE0 single points without and with spin–orbit coupling, in the DFT code, 2 runs (23 to 28 atoms): 32 to 138 s each on 8 vCPUs (AMD EPYC).", "CCSD(T) in a triple-zeta basis, and MP2 in a quadruple-zeta one, in the DFT code, 2 runs (23 to 28 atoms): 68 to 106 s each on one H100.", "PBE0 single points without and with spin–orbit coupling, in the DFT code (5 atoms): 7 s on 4 vCPUs (AMD EPYC).", "CCSD(T) in a triple-zeta basis, and MP2 in a quadruple-zeta one, in the DFT code (5 atoms): 16 s on 4 vCPUs (AMD EPYC).", "PBE0-D3(BJ) single points of the two unrelaxed fragments, in the DFT code (23 atoms): 32 s on 8 vCPUs (AMD EPYC)."]}